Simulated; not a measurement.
{"formula": "Cu2PtCl6", "space_group": "R-3", "property": "one free layer's structure and bands, and the energy to peel it off the crystal", "method": {"name": "r²SCAN+rVV10, with HSE06 for the gap that is marked so", "program": "dft", "known_error": "In our tests its exfoliation energies lay within the wide scatter of measurements for three crystals and 35% under the one measurement for a fourth, the gaps of 11 monolayers were on average a fifth narrower than tunnelling spectra give on a substrate (which itself narrows them), and the ionisation energies of three dichalcogenides were within 0.15 eV of the usual values on a substrate, so that with the narrow gaps their affinities came out 0.4 to 0.6 eV too large, while wide-gap BN's ionisation energy was 1.5 eV too small. Those tests were all without HSE06."}, "notes": ["Here k is in the reciprocal vectors of the layer's cell.", "The layer's other figures leave out spin–orbit coupling.", "The layer was relaxed with about 14 Å of vacuum between its images, keeping its symmetry, and wasn't tested for distortions or unstable vibrations. Its cell is converged to about 0.3% by its stress, with any steps made between relaxations in fixed cells.", "The space group and the ground state are the bulk crystal's, as are the sizes of the errors in the later notes, though their warnings about the method hold for the layer too.", "The remaining notes are on the crystal's structure and ground state.", "r²SCAN binds monovalent Cu in halides too weakly against divalent Cu and the metal, by 0.3 to 0.5 eV for each Cu atom in our tests against measurement. So it makes the real CuCl, CuBr and CuI unstable, and halides with less Cu too stable.", "r²SCAN+rVV10 puts Cu's and Ag's filled d levels too high, so such a compound's gap is typically 1 to 2 eV too narrow, and can close."], "caution": "Some of these results are doubtful; see the notes after them.", "structure": {"free_layer": {"layer_group_in_its_standard_setting": "p-3", "cell": {"a": 6.204, "b": 6.204, "gamma": 120.0}, "columns": ["element", "x", "y", "height_Å"], "atoms": [["Cu", 0.3333, 0.6667, -1.103], ["Cu", 0.6667, 0.3333, 1.103], ["Pt", 0.0, 0.0, 0.0], ["Cl", 0.3147, 0.0102, -1.368], ["Cl", 0.6955, 0.6853, -1.368], ["Cl", 0.9898, 0.3045, -1.368], ["Cl", 0.0102, 0.6955, 1.368], ["Cl", 0.3045, 0.3147, 1.368], ["Cl", 0.6853, 0.9898, 1.368]], "relaxed_in": "r²SCAN+rVV10"}, "bulk_crystal": {"cell": {"a": 6.171, "c": 17.107}, "sites": [["Cu", "6c", 0, 0, 0.2584], ["Pt", "3a", 0, 0, 0], ["Cl", "18f", -0.0169, 0.3024, 0.9199]], "relaxed_in": "r²SCAN+rVV10", "starting_structure": "a calculated one, made by putting other elements into a structure from the Materials Project or the Crystallography Open Database and relaxing it with the learned potential PET-OMat"}}, "values": {"exfoliation_energy_meV_per_Å2": 18.5, "exfoliation_energy_meV_per_atom": 68, "layer_band_gap_eV": 1.07, "layer_gap_is_direct": null, "layer_least_direct_gap_eV": 1.15, "layer_least_direct_gap_at": "a point near k = (0.36, 0.19)", "layer_band_gap_hse06_eV": 2.07, "layer_band_gap_with_spin_orbit_eV": 1.06, "layer_ionisation_energy_eV": 6.3, "layer_electron_affinity_eV": 5.23, "layer_magnetic_order": "none", "layer_thickness_between_outermost_nuclei_Å": 2.74, "layer_strain_when_freed_percent": 0.5, "layer_spacing_in_the_crystal_Å": 5.7, "shortest_contact_between_layers_Å": 3.6}, "ground_state": {"method": "r²SCAN+rVV10", "program": "dft", "energy_above_hull_meV_per_atom": 29, "magnetic_order": "none"}, "notes_on_the_results": {"notes": ["The layer's gap comes out indirect, with its valence top at a point near k = (0.03, 0.11) and its conduction bottom at M, but by under 0.1 eV, too little for the method to settle.", "In HSE06, by the DFT code, at the same positions and without spin–orbit coupling, the layer's gap is 2.07 eV, indirect by 0.13 eV. The crystal's gap in HSE06 is 1.97 eV.", "In the DFT code's r²SCAN+rVV10, the layer's gap is 1.06 eV with spin–orbit coupling and 1.07 eV without.", "The shortest contact between the crystal's layers is Cu–Cl, which may be partly a chemical bond, unlike those in the van der Waals crystals of our tests."]}, "run_times": {"this_property": ["r²SCAN+rVV10 single point, 7 runs (9 atoms): from 8 s to 29 s (both of those: 175 k-points) on 4 vCPUs (Intel Xeon), summing to 1.7 min.", "r²SCAN+rVV10 single point (9 atoms, 175 k-points): 4 s on 16 vCPUs (AMD EPYC).", "r²SCAN+rVV10 relaxation in a fixed cell, 3 runs (9 atoms, 25 k-points, cell with vacuum): from 5 s (4 steps) to 23 s (6 steps) on 16 vCPUs, summing to 35 s.", "r²SCAN+rVV10 single point with band energies, 2 runs (9 atoms, 16 k-points, bands at 20 k-points, cell with vacuum): 13 to 14 s each on 4 vCPUs (Intel Xeon).", "r²SCAN+rVV10 single point with band energies, 2 runs (9 atoms, 16 k-points, bands at 88 k-points, cell with vacuum): 15 to 17 s each on 16 vCPUs.", "HSE06 single point with band energies, 2 runs (9 atoms): 50 s (98 k-points, bands at 4 k-points) and 83 s (36 k-points, bands at 5 k-points, cell with vacuum) on 16 vCPUs (Intel Xeon).", "r²SCAN+rVV10+SOC single point with band energies (9 atoms, 12 k-points, bands at 12 k-points, cell with vacuum): 6 s on 16 vCPUs (AMD EPYC).", "Together these used 64 vCPU-minutes."]}}